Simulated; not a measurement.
{"formula": "SrSe", "space_group": "Fm-3m", "property": "relaxed structure and ground state", "method": {"name": "PBE", "program": "VASP 6.6.1", "in_general": "The crystal is relaxed with density functional theory in VASP, a plane-wave PAW code, using PBE, a GGA functional, with spin. DFT starts from a learned potential's guess (PET-MAD or PET-OMat) where that lies near the starting structure, and from the starting structure too where the guess goes far. A few collinear magnetic orders are tried wherever a moment survives, and the relaxation keeps the starting symmetry unless such an order lowers it. All this is at 0 K, for perfectly ordered crystals, without zero-point energy, spin–orbit coupling, a Hubbard U or long-range dispersion forces. VASP gives the energies, forces and stresses, and our own optimiser moves the atoms and the cell, with the stress corrected for the finite cutoff."}, "structure": {"cell": {"a": 6.302}, "sites": [["Sr", "4a", 0, 0, 0], ["Se", "4b", 0.5, 0.5, 0.5]], "relaxed_in": "PBE", "starting_structure": "a measured one from the Crystallography Open Database", "before_relaxation": {"space_group": "Fm-3m", "cell": {"a": 6.23}, "sites": [["Sr", "4a", 0, 0, 0], ["Se", "4b", 0.5, 0.5, 0.5]]}}, "values": {"volume_Å3_per_atom": 31.28, "density_g_per_cm3": 4.42, "formation_energy_eV_per_atom": -2.069, "band_gap_eV": 2.25, "least_direct_gap_eV": 2.82, "magnetic_order": "none"}, "measured": ["Measured at an unlisted temperature: a = 6.230 Å (Wyckoff, Crystal Structures, volume 1, 1963; COD 9008729). The relaxed volume is 3.5% larger."], "notes_on_the_results": {"notes": ["Relaxed SrSe: space group Fm-3m, 2 atoms in the primitive cell, 31.28 Å³ per atom, 4.42 g/cm³", "Neighbours: Sr has 6 Se at 3.15 Å [SrSe₆ octahedron]. Se has 6 Sr at 3.15 Å.", "Formation energy: −2.069 eV per atom, from fcc Sr (space group Fm-3m) and trigonal Se (space group P3_121).", "Magnetism: no moments survive from a start with parallel spins.", "Band gap (PBE): 2.25 eV, indirect, from Γ to X. The least direct gap is 2.82 eV, at X."]}, "run_times": {"this_calculation": ["VASP, PBE single point, 2 runs (2 atoms): 7 s (4×4×4 k-mesh, spin-polarised, light settings) and 10 s (7×7×7 k-mesh) on 16 vCPUs.", "The learned potential PET-OMat, finite-difference Hessian to precondition DFT's relaxation (2 atoms): 10 s on 4 vCPUs (AMD EPYC).", "VASP, PBE relaxation (2 atoms, 4×4×4 k-mesh, 2 steps): 12 s on 16 vCPUs (AMD EPYC).", "VASP, PBE single point with band energies (2 atoms, 5×5×5 k-mesh, bands at 66 k-points): 16 s on 16 vCPUs (AMD EPYC).", "Together these used 13 vCPU-minutes."]}}